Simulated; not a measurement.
{"formula": "Na10Be4Si4O17", "space_group": "P-43m", "property": "lattice thermal conductivity", "of": {"temperature_K": 300}, "method": {"name": "harmonic phonons by finite displacements in r²SCAN", "program": "Our DFT code for the forces and phonopy 4.13 for the interpolation, with our own scripts for the force constants and sums", "known_error": "In our tests of r²SCAN, 11 of 136 crystals with a measured structure had an imaginary mode, and in 7 crystals whose lowest mode was at 20i to 73i cm⁻¹, VASP's lay within 9 cm⁻¹ of it."}, "notes": ["The remaining notes are on the crystal's structure and ground state.", "The gap in r²SCAN is typically 20 to 30% too narrow, by our tests."], "caution": "Some of these results are doubtful; see the notes after them.", "structure": {"cell": {"a": 7.254}, "sites": [["Na", "3c", 0, 0.5, 0.5], ["Na", "3d", 0.5, 0, 0], ["Na", "4e", 0.3403, 0.3403, 0.3403], ["Be", "4e", 0.1331, 0.1331, 0.1331], ["Si", "4e", 0.7794, 0.7794, 0.7794], ["O", "1a", 0, 0, 0], ["O", "4e", 0.6526, 0.6526, 0.6526], ["O", "12i", 0.2612, 0.2612, 0.0001]], "relaxed_in": "r²SCAN", "starting_structure": "a calculated one from the Materials Project"}, "values": {"conductivity_W_per_m_K": null}, "ground_state": {"method": "r²SCAN", "program": "our DFT code", "energy_above_hull_meV_per_atom": 3, "magnetic_order": "none"}, "notes_on_the_results": {"notes": ["No conductivity was calculated, since the Boltzmann equation needs every phonon to be real.", "There are imaginary modes at 2 of the 4 wavevectors that were calculated. The lowest calculated mode is 26i cm⁻¹ at M. It has 82% of its kinetic energy on Na and 15% on O. Na moves furthest. So the crystal would distort at 0 K, unless zero-point motion prevents it. Heat can make such a structure stable, which harmonic phonons can't show."]}, "run_times": {"this_property": ["Our DFT code, r²SCAN single point (35 atoms, 32 k-points): 15 s on 4 vCPUs (AMD EPYC).", "Our DFT code, r²SCAN single point, 53 runs: from 8 s (35 atoms, 32 k-points) to 24 s (70 atoms, 16 k-points) on 16 vCPUs, summing to 14 min.", "Our DFT code, r²SCAN DFPT permittivity and Born charges with their ground state (35 atoms, 32 k-points, further k-points of its own for the field's response): 14 s on 16 vCPUs (AMD EPYC).", "phonopy, phonon spectrum and thermal properties from given force constants (35 atoms): 5 s on 4 vCPUs (AMD EPYC).", "phonopy, phonon density of states from given force constants (35 atoms): 3 s on 4 vCPUs (AMD EPYC).", "Together these used 3.9 vCPU-hours."]}}